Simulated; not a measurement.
{"formula": "Ta3W2", "space_group": "I4/mmm", "property": "Bader charges", "method": {"name": "r²SCAN, with Bader's analysis of the density", "program": "our DFT code", "known_error": "In our tests on over 100 crystals, our DFT code's and VASP's mean charges of an element differed by 0.01 e in the median, and by about 0.3 e at most, in perchlorates, where our DFT code's match a calculation with all the electrons."}, "notes": ["Sites are numbered by element in the order of the structure's list, and are given only where an element's atoms differ by 0.05 e or more.", "A Bader charge is not an oxidation state: in a salt it's usually smaller, and in an alloy it also counts how the atoms share the space.", "Our own script averages the atoms' charges, and gives any maximum of the density on a bond between two like atoms of a non-metal or metalloid to those atoms.", "Electrons between the atoms, as in an electride, count as an atom's unless the density has a maximum there.", "The values leave out spin–orbit coupling."], "values": {"mean_charges_e": {"Ta": 0.5, "W": -0.75}, "charges_of_unlike_sites_e": {"Ta1": 0.71, "Ta2": 0.4}, "mean_basin_volumes_Å3": {"Ta": 15.7, "W": 19.1}}, "structure": {"cell": {"a": 3.241, "c": 16.232}, "sites": [["Ta", "2a", 0, 0, 0], ["Ta", "4e", 0, 0, 0.1961], ["W", "4e", 0, 0, 0.4]], "relaxed_in": "r²SCAN", "starting_structure": "a calculated one from the Alexandria database"}, "ground_state": {"method": "r²SCAN", "program": "our DFT code", "energy_above_hull_meV_per_atom": 5, "magnetic_order": "none"}, "run_times": {"this_property": ["Our DFT code, r²SCAN single point with Bader charges (5 atoms, 1,125 k-points): 25 s on 4 vCPUs (AMD EPYC)."]}}